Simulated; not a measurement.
{"formula": "La2MnZnAs2O2", "space_group": "P-4m2", "property": "magnetic ground state among collinear orders", "method": {"name": "r²SCAN", "program": "dft", "known_error": "On insulators without a U in our tests, it told rightly whether a magnet has a net moment or is an antiferromagnet in 124 of 135, missed measured ordered moments by 0.4 μB on average, and gave an order to 9 of 22 that really have none. Its competing phases and elements may have used any of our builds. Put on one zero, their energies agreed within 0.13 meV per atom in nine of ten, but about one magnetic run in fifty ended in another state."}, "notes": ["The moments are spins alone, and a site's is that within a sphere whose radius is about 0.4 of its atom's shortest bond."], "caution": "Some of these results are doubtful; see the notes after them.", "values": {"magnetic_order": "antiferromagnetic", "kind_of_order_is_decided_in_this_method": true, "net_moment_μB_per_formula_unit": 0.0, "site_moments_μB": {"Mn": [3.94, -3.94]}, "list_of_orders": [{"order": "the ground state's order (spins opposed in all of the Mn–Mn pairs at 4.12 Å and all at 9.12 Å)", "energy_meV_per_magnetic_atom": -219}, {"order": "spins opposed in all of the Mn–Mn pairs at 4.12 Å and none at 9.12 Å", "energy_meV_per_magnetic_atom": -218}, {"order": "spins opposed in half of the Mn–Mn pairs at 4.12 Å and none at 9.12 Å", "energy_meV_per_magnetic_atom": -105}, {"order": "spins opposed in half of the Mn–Mn pairs at 4.12 Å and all at 9.12 Å", "energy_meV_per_magnetic_atom": -104}, {"order": "parallel spins", "energy_meV_per_magnetic_atom": 0}]}, "structure": {"cell": {"a": 4.101, "c": 9.112}, "sites": [["La", "2g", 0, 0.5, 0.367], ["Mn", "1a", 0, 0, 0], ["Zn", "1b", 0.5, 0.5, 0], ["As", "2g", 0, 0.5, 0.8327], ["O", "1c", 0.5, 0.5, 0.5], ["O", "1d", 0, 0, 0.5]], "relaxed_in": "r²SCAN", "starting_structure": "a calculated one from the Open Quantum Materials Database"}, "ground_state": {"method": "r²SCAN", "program": "dft", "energy_above_hull_meV_per_atom": 0}, "notes_on_the_results": {"notes": ["By their coarse meshes of k-points, the list's energies can be several meV off.", "Spins are opposed in all of the Mn–Mn pairs at 4.10 Å and in none at 5.80 Å. The spins form alternating (111) layers, 2.8 Å apart.", "This is the lowest state found from six collinear starts. The list's distances and energies, per Mn, are from rougher runs with fewer k-points, on the structure relaxed from parallel spins. With the two compared states relaxed and with the full k-points, this state lies 225 meV per Mn below parallel spins. The list leaves out further states, from −1.4 up.", "Without a U, the gap in r²SCAN of a compound with moments on an open d shell can be several times too narrow."]}}